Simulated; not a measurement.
{"formula": "Zr2Ni2AlSb", "space_group": "I-42d", "property": "Raman spectrum", "method": {"name": "harmonic modes at Γ, from force constants, Born charges and Raman tensors by perturbation theory in r²SCAN, with Placzek's formula for a powder's areas at 532 nm and 300 K, off resonance", "program": "The DFT code, with our own scripts for the modes, their symmetries and their areas", "known_error": "In our tests on 40 insulators, half of 110 measured Raman lines were met within 1.4%, and nine in ten within 7%; the line of largest area was the one that is measured strongest in 8 of 10 crystals (whose spectra we took from memory), and no efficiency was set against a measured one."}, "notes": ["Strongest means of largest area. Widths aren't calculated, and a narrow line may stand taller.", "Only a few kinds of bond are examined in naming a mode's motion, so it may also stretch others.", "Polar modes are given at their transverse frequencies, with only the Raman area that is scattered within about 15 cm⁻¹ of those. Their longitudinal and oblique waves scatter at other frequencies, and are left out of the lines, the total and the shares.", "Stability away from Γ wasn't calculated.", "The values leave out spin–orbit coupling.", "The remaining notes are on the crystal's structure and ground state.", "In an intermetallic compound, boride, carbide or silicide of a transition metal, the gap in r²SCAN can be too wide as well as too narrow."], "caution": "Some of these results are doubtful; see the notes after them.", "values": {"lines_allowed_by_symmetry": 20, "strongest_line_cm-1": 180, "strongest_line_percent_of_area": 32, "strongest_line_efficiency_1e-9_per_cm_per_sr": 5300, "total_efficiency_1e-9_per_cm_per_sr": 17000, "lines": [{"frequency_cm-1": 105, "symmetry": "B1", "area_percent_of_strongest": 5, "kinetic_energy_and_motion": "Sb 51%, Zr 44%"}, {"frequency_cm-1": 108, "symmetry": "E", "area_percent_of_strongest": 2, "kinetic_energy_and_motion": "Sb 52%, Zr 43%"}, {"frequency_cm-1": 120, "symmetry": "E", "area_percent_of_strongest": "<1", "kinetic_energy_and_motion": "Zr 66%, Sb 24%"}, {"frequency_cm-1": 135, "symmetry": "E", "area_percent_of_strongest": 15, "kinetic_energy_and_motion": "Zr 66%, Sb 17%"}, {"frequency_cm-1": 163, "symmetry": "B2", "area_percent_of_strongest": 8, "kinetic_energy_and_motion": "Sb 64%, Ni 19%"}, {"frequency_cm-1": 176, "symmetry": "E", "area_percent_of_strongest": 6, "kinetic_energy_and_motion": "Ni 72%"}, {"frequency_cm-1": 180, "symmetry": "A1", "area_percent_of_strongest": 100, "kinetic_energy_and_motion": "Zr 72%, Ni 28%"}, {"frequency_cm-1": 186, "symmetry": "B1", "area_percent_of_strongest": "<1", "kinetic_energy_and_motion": "Zr 39%, Sb 38%"}, {"frequency_cm-1": 187, "symmetry": "E", "area_percent_of_strongest": 2, "kinetic_energy_and_motion": "Ni 87%"}, {"frequency_cm-1": 209, "symmetry": "A1", "area_percent_of_strongest": 85, "kinetic_energy_and_motion": "Ni 72%, Zr 28%"}, {"frequency_cm-1": 216, "symmetry": "B2", "area_percent_of_strongest": 11, "kinetic_energy_and_motion": "Ni 75%, Zr 19%"}, {"frequency_cm-1": 223, "symmetry": "B1", "area_percent_of_strongest": "<1", "kinetic_energy_and_motion": "Ni 87%; stretches Ni–Sb"}, {"frequency_cm-1": 225, "symmetry": "E", "area_percent_of_strongest": 4, "kinetic_energy_and_motion": "Ni 44%, Sb 29%, Zr 24%; stretches Ni–Sb"}, {"frequency_cm-1": 236, "symmetry": "E", "area_percent_of_strongest": 36, "kinetic_energy_and_motion": "Zr 60%, Ni 30%"}, {"frequency_cm-1": 238, "symmetry": "B2", "area_percent_of_strongest": 10, "kinetic_energy_and_motion": "Ni 79%, Zr 17%; stretches Ni–Sb"}, {"frequency_cm-1": 246, "symmetry": "E", "area_percent_of_strongest": 7, "kinetic_energy_and_motion": "Zr 47%, Ni 28%, Sb 24%; stretches Ni–Sb"}, {"frequency_cm-1": 298, "symmetry": "E", "area_percent_of_strongest": 3, "kinetic_energy_and_motion": "Al 84%"}, {"frequency_cm-1": 306, "symmetry": "E", "area_percent_of_strongest": 17, "kinetic_energy_and_motion": "Al 79%, Zr 19%"}, {"frequency_cm-1": 311, "symmetry": "B2", "area_percent_of_strongest": 2, "kinetic_energy_and_motion": "Al 90%"}, {"frequency_cm-1": 329, "symmetry": "B1", "area_percent_of_strongest": 1, "kinetic_energy_and_motion": "Al 84%"}], "optical_modes_by_where_symmetry_allows_them": {"Raman": "2A1 + 4B1", "Raman and infrared": "4B2 + 10E", "neither Raman nor infrared": "3A2"}, "mean_electronic_permittivity": 20.18}, "structure": {"cell": {"a": 6.022, "c": 12.049}, "sites": [["Zr", "8c", 0, 0, 0.244], ["Ni", "8d", 0.2454, 0.25, 0.125], ["Al", "4a", 0, 0, 0], ["Sb", "4b", 0, 0, 0.5]], "relaxed_in": "r²SCAN", "starting_structure": "a calculated one from the Open Quantum Materials Database"}, "ground_state": {"method": "r²SCAN", "program": "dft", "energy_above_hull_meV_per_atom": 0, "magnetic_order": "none"}, "notes_on_the_results": {"notes": ["The line at 209 cm⁻¹ is 85% as strong as the strongest, so a small error could make them change places.", "In the vibration at 180 cm⁻¹, with the largest move of an atom taken as 0.1 Å, the first-order changes of length include +0.04 Å for Ni–Al (2.59 Å long) and −0.04 Å for Ni–Sb (2.62 Å long).", "With a least direct gap of only 0.71 eV in r²SCAN, the Raman strengths are rough, and in our test a gap of 1.2 eV gave ZnO the wrong strongest line. They grow fast as a gap narrows, so any error in the gap shows in them, and a laser of 2.33 eV that is near the real gap, or above it, gives other strengths, by resonance."]}, "run_times": {"this_property": ["r²SCAN DFPT Γ-point phonons, permittivity and Born charges with their ground state (12 atoms, 200 k-points, further k-points of its own for the field's response): 1.7 min on 16 vCPUs (AMD EPYC).", "r²SCAN DFPT Raman tensors and χ⁽²⁾ with their ground state (12 atoms, 4×4×4 k-mesh, 7×7×7 k-mesh for the density and further k-points of its own for the field's response): 8.0 min on 16 vCPUs (Intel Xeon).", "Together these used 2.6 vCPU-hours."]}}